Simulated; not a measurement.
{"formula": "Ni2CoS6", "space_group": "C2/m", "property": "relaxed structure and formation energy", "method": {"name": "r²SCAN+rVV10", "program": "dft", "known_error": "On layered crystals in our tests, it missed measured formation enthalpies by 0.08 eV per atom and volumes by 1.9% on average. Its competing phases and elements may have used any of our builds. Put on one zero, their energies agreed within 0.13 meV per atom in nine of ten, but about one magnetic run in fifty ended in another state."}, "notes": ["A learned potential took the relaxation's first steps, and DFT finished it. No distortion of lower symmetry was looked for, except any that an order of spins or orbitals brings, so the crystal may be unstable against one.", "The hull is built from a list of measured and predicted phases of these elements, in the same method. Most of those were relaxed by a learned potential and then loosely by DFT, which in a few left the potential's cell as it was.", "In our tests the cohesive energies of 22 transition metals missed by 0.4 eV per atom on average, and a compound carries its elements' errors in proportion.", "The states at the Fermi level are averaged over about 0.1 eV.", "A label such as S1 counts that element's sites, in the structure's order.", "Our list of phases has no other structure of this formula, so none was compared."], "structure": {"cell": {"a": 10.24, "b": 3.364, "c": 10.238, "beta": 123.24}, "sites": [["Ni", "4i", 0.3329, 0, 0.667], ["Co", "2a", 0, 0, 0], ["S", "4i", 0.1048, 0, 0.4342], ["S", "4i", 0.2272, 0, 0.2288], ["S", "4i", 0.4394, 0, 0.102]], "relaxed_in": "r²SCAN+rVV10", "before_relaxation": {"source": "a calculated one from the Alexandria database", "space_group": "C2/m", "cell": {"a": 10.379, "b": 3.428, "c": 9.845, "beta": 117.67}, "sites": [["Ni", "4i", 0.3333, 0, 0.6672], ["Co", "2a", 0, 0, 0], ["S", "4i", 0.1171, 0, 0.4516], ["S", "4i", 0.2145, 0, 0.2114], ["S", "4i", 0.4517, 0, 0.1174]]}}, "values": {"formation_energy_eV_per_atom": -0.348, "energy_above_hull_meV_per_atom": 127, "cohesive_energy_eV_per_atom": 4.04, "band_gap_eV": 0.0, "states_at_fermi_level_per_eV_per_atom": 0.27, "unenhanced_sommerfeld_coefficient_mJ_per_K2_per_mol_of_atoms": 0.64, "density_g_per_cm3": 4.15, "volume_Å3_per_atom": 16.39, "magnetic_order": "none", "dimensions_of_bonding": 2, "is_polar": false, "nearest_neighbours_Å": {"Co–S": 2.22, "Ni–S": 2.23}, "neighbours": {"Ni": "6 S (1 at 2.23, 3 at 2.24 and 2 at 2.25 Å) [NiS₆ octahedron, angles 83 to 97°]", "Co": "6 S (2 at 2.22 and 4 at 2.24 Å) [CoS₆ octahedron, angles 83 to 97°]", "S1": "3 Ni at 2.24 Å", "S2": "1 Co at 2.22 Å and 2 Ni at 2.25 Å", "S3": "1 Ni at 2.23 Å and 2 Co at 2.24 Å"}, "shortest_distances_of_other_pairs_Å": {"Ni–Co": 3.31, "Ni–Ni": 3.32, "Co–Co": 3.36}, "lowest_mixture_of_other_formulas": [{"formula": "NiS2", "space_group": "Pa-3", "share_of_atoms": 0.667, "formation_energy_eV_per_atom": -0.46, "structure_is_from": "the Materials Project"}, {"formula": "CoS2", "space_group": "Pa-3", "share_of_atoms": 0.333, "formation_energy_eV_per_atom": -0.504, "structure_is_from": "the Materials Project"}], "energy_above_that_mixture_meV_per_atom": 127}, "notes_on_the_results": {"notes": ["Through its 6 S, Ni shares edges with 4 Ni and 2 Co. Through its 6 S, Co shares edges with 4 Ni and 2 Co.", "The strongest bonds, judged by their lengths, form layers, and the shortest contact between those is S–S at 3.08 Å.", "The formation energy is relative to ferromagnetic fcc Ni, ferromagnetic fcc Co (lower in r²SCAN+rVV10 than its usual form) and orthorhombic S₈.", "No lower state came from starting with parallel or opposed spins."]}, "run_times": {"relaxation_and_ground_state": ["The learned potential PET-OMat, first guess at the structure, which DFT may not use (9 atoms): 9 s on 4 vCPUs (AMD EPYC).", "r²SCAN+rVV10 single point (9 atoms, 80 k-points, spin-polarised): 23 s on 4 vCPUs (Intel Xeon).", "r²SCAN+rVV10 single point, 26 runs (light settings): from 9 s (9 atoms, 320 k-points, spin-polarised) to 64 s (18 atoms, 160 k-points, spin-polarised) on 16 vCPUs (Intel Xeon), summing to 11 min.", "r²SCAN+rVV10 relaxation, 2 runs (9 atoms): 14 s (225 k-points, 8 steps) and 37 s (625 k-points, 5 steps) on 16 vCPUs (Intel Xeon).", "r²SCAN+rVV10 single point with band energies (9 atoms, 320 k-points, bands at 432 k-points): 15 s on 16 vCPUs (Intel Xeon).", "Together these used 3.2 vCPU-hours."]}}